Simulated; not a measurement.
{"formula": "CdGe2O5", "space_group": "P-1", "property": "relaxed structure and formation energy", "method": {"name": "r²SCAN", "program": "dft", "known_error": "On oxides and halides in our tests, it missed measured formation enthalpies by 0.07 eV per atom and volumes by 1% on average. Its competing phases and elements may have used any of our builds. Put on one zero, their energies agreed within 0.13 meV per atom in nine of ten, but about one magnetic run in fifty ended in another state."}, "notes": ["A learned potential took the relaxation's first steps, and DFT finished it. No distortion of lower symmetry was looked for, except any that an order of spins or orbitals brings, so the crystal may be unstable against one.", "The hull is built from a list of measured and predicted phases of these elements, in the same method. Most of those were relaxed by a learned potential and then loosely by DFT, which in a few left the potential's cell as it was.", "A label such as Ge1 counts that element's sites, in the structure's order.", "The formation energy is relative to hcp Cd, diamond Ge and O₂ molecules.", "Our list of phases has no other structure of this formula, so none was compared.", "The gap of an oxide of Zn, Cd, In or tetravalent Sn in r²SCAN is often half the real one."], "values": {"formation_energy_eV_per_atom": -1.705, "energy_above_hull_meV_per_atom": 7, "cohesive_energy_eV_per_atom": 4.58, "band_gap_eV": 2.45, "gap_is_direct": false, "least_direct_gap_eV": 2.6, "density_g_per_cm3": 6.24, "volume_Å3_per_atom": 11.24, "magnetic_order": "none", "dimensions_of_bonding": 3, "is_polar": false, "nearest_neighbours_Å": {"Ge–O": 1.75, "Cd–O": 2.22}, "neighbours": {"Cd": "8 O at 2.22 to 2.78 Å", "Ge1 and Ge2": "6 O at 1.83 to 1.93 Å [GeO₆ octahedron, angles 85 to 95°]", "Ge3": "4 O (3 at 1.75 and 1 at 1.76 Å) [GeO₄ tetrahedron, angles 102 to 119°]", "O1 and O4": "2 Ge at 1.75 to 1.93 Å (121 to 129° apart) and 2 Cd at 2.30 to 2.54 Å", "O2 and O3": "2 Ge at 1.75 to 1.92 Å (137 to 141° apart) and 1 Cd at 2.22 to 2.25 Å", "O5": "2 Ge at 1.75 and 1.93 Å (135° apart) and 2 Cd at 2.66 and 2.78 Å"}, "shortest_distances_of_other_pairs_Å": {"Cd–Ge": 3.15, "Ge–Ge": 3.21, "Cd–Cd": 3.87}, "lowest_mixture_of_other_formulas": [{"formula": "Cd2Ge3O8", "space_group": "C2/m", "share_of_atoms": 0.812, "formation_energy_eV_per_atom": -1.687, "structure_is_from": "Alexandria"}, {"formula": "GeO2", "space_group": "P4_2/mnm", "share_of_atoms": 0.188, "formation_energy_eV_per_atom": -1.818, "structure_is_from": "the Materials Project"}], "energy_above_that_mixture_meV_per_atom": 7}, "structure": {"cell": {"a": 5.347, "b": 5.537, "c": 6.925, "alpha": 105.39, "beta": 102.05, "gamma": 106.88}, "sites": [["Cd", "2i", 0.3384, 0.6894, 0.2326], ["Ge", "1a", 0, 0, 0], ["Ge", "1b", 0, 0, 0.5], ["Ge", "2i", 0.3136, 0.6802, 0.749], ["O", "2i", 0.0645, 0.6765, 0.8799], ["O", "2i", 0.0848, 0.9441, 0.2513], ["O", "2i", 0.2767, 0.3546, 0.6006], ["O", "2i", 0.2907, 0.8734, 0.5878], ["O", "2i", 0.3767, 0.2199, 0.0503]], "relaxed_in": "r²SCAN", "before_relaxation": {"source": "a calculated one from the Materials Project", "space_group": "P-1", "cell": {"a": 5.365, "b": 5.545, "c": 6.936, "alpha": 105.27, "beta": 102.14, "gamma": 106.93}, "sites": [["Cd", "2i", 0.3379, 0.6883, 0.2342], ["Ge", "1a", 0, 0, 0], ["Ge", "1b", 0, 0, 0.5], ["Ge", "2i", 0.3141, 0.681, 0.7499], ["O", "2i", 0.066, 0.6774, 0.8813], ["O", "2i", 0.0854, 0.9456, 0.252], ["O", "2i", 0.2752, 0.3555, 0.6003], ["O", "2i", 0.2913, 0.8749, 0.5887], ["O", "2i", 0.3758, 0.2207, 0.0502]]}}, "notes_on_the_results": {"notes": ["Through its 8 O, Cd shares edges with 3 Cd and 6 Ge, and corners with 4 Ge. Through its 6 O, Ge1 shares edges with 4 Cd, and corners with 2 Cd and 6 Ge (Ge–O–Ge 121 to 141°). Through its 6 O, Ge2 shares edges with 4 Cd, and corners with 6 Ge (Ge–O–Ge 129 to 141°). Through its 4 O, Ge3 shares edges with 2 Cd, and corners with 3 Cd and 4 Ge (Ge–O–Ge 121 to 137°).", "The relaxed crystal is itself among the listed phases, one from the Materials Project, and the Materials Project or the COD lists a sample in its space group.", "No moments survive from a start with parallel spins.", "The band gap is indirect, from the zone-boundary point k = (0.5, 0, 0) to Γ. The least direct gap lies at Γ. Here k is in the reciprocal axes of the conventional cell."]}, "run_times": {"relaxation_and_ground_state": ["r²SCAN single point, 2 runs (16 atoms): 18 s (60 k-points, spin-polarised) and 38 s (245 k-points) on 4 vCPUs (Intel Xeon 6975P-C).", "r²SCAN relaxation (16 atoms, 60 k-points, 7 steps): 15 s on 4 vCPUs (AMD EPYC 9R45).", "r²SCAN single point with band energies (16 atoms, 60 k-points, bands at 203 k-points): 11 s on 16 vCPUs (AMD EPYC).", "r²SCAN single point with band energies (16 atoms, 60 k-points, bands at 29 k-points): 16 s on 4 vCPUs (AMD EPYC).", "Together these used 8.7 vCPU-minutes."]}}